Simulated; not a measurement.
{"formula": "Ag2HgPdCl6", "space_group": "P-1", "property": "electric field gradients and quadrupole couplings", "method": {"name": "r²SCAN+rVV10", "program": "dft", "known_error": "These runs use's own PAW data, which differ from the ground state's."}, "notes": ["The gradients are for atoms at rest. Vzz is the tensor's principal value of largest size. A coupling is the size of eQVzz/h, for the isotope's tabulated quadrupole moment Q (Stone, IAEA, INDC(NDS)-0833, 2021). A site's number counts its element's sites in the structure's order.", "Spin–orbit coupling is left out, which can move the gradients at and beside Hg. In our tests it moved some heavy elements' by next to nothing, and Bi's in Bi₂Se₃ by over half.", "We haven't compared a gradient at Hg with measurement, so the known error doesn't cover it.", "The remaining notes are on the crystal's structure and ground state.", "r²SCAN+rVV10 puts Cu's and Ag's filled d levels too high, so such a compound's gap is typically 1 to 2 eV too narrow, and can close."], "caution": "Some of these results are doubtful; see the notes after them.", "structure": {"cell": {"a": 6.088, "b": 6.157, "c": 7.492, "alpha": 67.93, "beta": 82.25, "gamma": 65.37}, "sites": [["Ag", "2i", 0.2306, 0.5314, 0.5118], ["Hg", "1a", 0, 0, 0], ["Pd", "1f", 0.5, 0, 0.5], ["Cl", "2i", 0.1009, 0.5635, 0.1863], ["Cl", "2i", 0.2371, 0.8271, 0.6833], ["Cl", "2i", 0.4428, 0.8966, 0.2477]], "relaxed_in": "r²SCAN+rVV10", "starting_structure": "a calculated one from the Alexandria database"}, "values": {"sites": {"Ag": {"Vzz_1e21_V_per_m2": 7.08, "asymmetry": 0.89}, "Hg": {"Vzz_1e21_V_per_m2": -46.7, "asymmetry": 0.44, "Vzz_axis": "towards a neighbouring Cl", "isotope": "201Hg", "quadrupole_coupling_size_MHz": 437, "highest_NQR_line_MHz": 225}, "Pd": {"Vzz_1e21_V_per_m2": null}, "Cl1": {"Vzz_1e21_V_per_m2": 18.9, "asymmetry": 0.48, "isotope": "35Cl", "quadrupole_coupling_size_MHz": 37.3, "highest_NQR_line_MHz": 19.4}, "Cl2": {"Vzz_1e21_V_per_m2": 16.2, "asymmetry": 0.85, "isotope": "35Cl", "quadrupole_coupling_size_MHz": 32.0, "highest_NQR_line_MHz": 17.8}, "Cl3": {"Vzz_1e21_V_per_m2": 16.9, "asymmetry": 0.45, "isotope": "35Cl", "quadrupole_coupling_size_MHz": 33.3, "highest_NQR_line_MHz": 17.2}}}, "ground_state": {"method": "r²SCAN+rVV10", "program": "dft", "energy_above_hull_meV_per_atom": 37, "magnetic_order": "none"}, "notes_on_the_results": {"notes": ["In 10²¹ V/m², Vzz comes out as −17.1 (asymmetry 0.07) at Pd. That isn't given as a value, since it's what is left of large parts that cancel, on which our codes have disagreed.", "Where the asymmetry is near 1, Vzz's sign and axis say little.", "The remaining notes are on the crystal's structure and ground state.", "The crystal's relaxation moved far from the starting structure."]}, "run_times": {"this_property": ["r²SCAN+rVV10 single point with electric field gradients (10 atoms, 180 k-points): 30 s on 4 vCPUs (Intel Xeon)."]}}